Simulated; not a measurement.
{"fragment": "B", "formula": "B", "face": "Ir(211)", "about": "Part of a network of reactions for the thermal atomic layer deposition of Ir on itself. The slab was cut from the crystal at rev-vdW-DF2's lattice (a = 3.859 Å), and is 8.5 Å thick, with its lowest 50% of atoms held. It has (111) terraces three atoms wide, between (100) steps. In rev-vdW-DF2's tests of this slab with Cl, CO and an adatom, a finer k-mesh than the energies' moved an energy of adsorption by up to 0.008 eV (0.4%), a wider cell (where the site was the same) by 0.009 eV (0.5%), and more held layers by 0.02 eV (1.2%), where the percentages are of those energies' mean size.", "method": "Plane-wave PAW DFT. rev-vdW-DF2 made the structures and vibrations, from starts that learned potentials proposed, and r²SCAN+rVV10, optB88-vdW and RPBE are single points on those structures. optB88-vdW is close kin to rev-vdW-DF2, so their agreement shows little, and RPBE has no dispersion, so it binds large fragments too weakly. A star marks what is adsorbed. Each fragment is alone in its cell on a clean face, where a film that grows is crowded and rough. Energies are electronic, with no zero-point energy unless they say so. The slab is Ir72, with its lowest 36 atoms held, in a cell of 1.09 nm² by 22.5 Å, with a dipole correction. Its k-mesh is 2×2 shifted for structures and 3×3 shifted for energies, which are extrapolated from a Gaussian smearing of 0.2 eV. Each energy had a search for lower electronic states. rev-vdW-DF2's also tested for a magnet, and the other methods have spin only where it found one. Free molecules and solids were relaxed in rev-vdW-DF2 too, in cells and meshes of their own, and each method has one cutoff for them and the slab. Atoms count as bonded within 1.22 times the sum of their covalent radii plus 0.1 Å, and hollows of different stacking aren't told apart. Wavenumbers are with the slab held still, so by the reduced mass the stretch of a bond to one of its atoms is too low, by up to about half where that atom is much the lighter.", "search": "The learned potential PET-MAD relaxed 32 starts, which were made by docking it at random sites. Another learned potential relaxed 48 more starts. DFT relaxed 2 of the proposed structures.", "known_errors": ["Against 9 binding energies of H, O and small molecules on Ru, Rh and Ir, derived from measurements, the mean absolute error was 0.33 eV (29% of the mean size) in rev-vdW-DF2, 0.49 (43%) in r²SCAN+rVV10, 0.33 (29%) in optB88-vdW and 0.29 (25%) in RPBE. In rev-vdW-DF2, all of them were too strong. RPBE's error is mostly that of NH₃ and two alkanes, which it binds too weakly or not at all. In rev-vdW-DF2, 7 differences between them of over 0.2 eV (0.61 on average) were 25% off, and 100% had the right sign. So rev-vdW-DF2 missed our pass mark (0.2 eV and 25%, with differences under 50% off and 85% right in sign). Trends between faces are barely tested. No measured case had a halogen, a precursor or a large ligand, or was on Mo or a compound.", "No measured case had B, Si, P, a bare cluster or a C–C scission, and the error in an energy of formation grows with each atom.", "A random 75 early fragments were searched again, about three times as hard and from another seed. In rev-vdW-DF2 that found a state over 0.1 eV lower (3% of a mean formation energy) in 6 of them, by at most 0.8 eV. The larger ones among them had had about 50 to 65 starts on PET-MAD, where later ones have 112."], "formation_energy_eV": {"reaction": "BH3(g) → B* + 1.5 H2(g)", "rev-vdW-DF2": -2.22, "r²SCAN+rVV10": -2.48, "optB88-vdW": -1.98, "RPBE": -1.94, "range": "0.54 eV, 25% of their mean size (0.50 eV without RPBE)", "signs": "agree"}, "in_rev-vdW-DF2": {"bonded": "B to 4 Ir", "bonds_to_the_slab_Å": {"B1–Ir(s)": [2.09, 2.09, 2.1, 2.1]}, "bader_charge_e": 0.25, "work_function_eV": {"clean": 5.53, "with_it": 5.57}, "d_band_centre_of_the_bonded_atoms_when_clean_eV": -2.06, "largest_move_of_a_slab_atom_Å": 0.07, "wavenumbers_cm-1": "407 527 551", "poses_and_their_eV_above_it_on_the_structures_mesh": [["B to 4 Ir", 0.0], ["B to 3 Ir", 0.8]], "structure_Å": "B1 0.00 0.00 0.03; Ir(s) -0.57 1.51 -1.31; Ir(s) 1.59 -0.25 -1.31; Ir(s) -2.07 -0.32 0.04; Ir(s) 0.10 -2.10 0.04"}, "run_times": ["a search for a fragment's poses with the learned potential PET-MAD (73 atoms): 60 s on 16 vCPUs (AMD EPYC).", "relaxations with a learned potential, and not DFT (73 atoms): 3 s on one shared H100.", "rev-vdW-DF2 relaxation of a slab, 3 runs (72 to 73 atoms): 37 to 78 s each on 16 vCPUs (AMD EPYC).", "rev-vdW-DF2 single point on a slab, with a search for lower electronic states, 3 runs (72 to 73 atoms): 26 to 636 s each on 16 vCPUs (AMD EPYC, Intel Xeon).", "r²SCAN+rVV10 single point on a slab, with a search for lower electronic states, 2 runs (72 to 73 atoms): 141 to 165 s each on 16 vCPUs (AMD EPYC).", "optB88-vdW single point on a slab, with a search for lower electronic states, 2 runs (72 to 73 atoms): 40 to 47 s each on 16 vCPUs (AMD EPYC).", "RPBE single point on a slab, with a search for lower electronic states, 2 runs (72 to 73 atoms): 39 to 47 s each on 16 vCPUs (AMD EPYC).", "rev-vdW-DF2 force constants of an adsorbate by finite differences in the DFT code (73 atoms): 332 s on 16 vCPUs (Intel Xeon)."]}